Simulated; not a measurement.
{"conductor": "WC (WC type)", "boundary": "(21-33) twin boundary", "disorientation_deg": 96, "series": ["The resistance of grain boundaries in WC (WC type): twins by 180° about the boundary's normal", "The resistance of the (21-33) twin boundary in WC type conductors"], "method": "Landauer transmission at zero bias between two semi-infinite perfect crystals, from plane-wave PAW DFT in our DFT code, in r²SCAN, PBEsol, LAK (the meta-GGA of Lebeda, Aschebrock and Kümmel) and PBEsol+SOC (with spin–orbit coupling), all on one structure. The junction's potential comes from a slab of 200 atoms, with about 25 Å or more of each crystal, k-points that span 57 Å or more, Fermi–Dirac occupations at 300 K and no search for lower electronic states. Each crystal's potential comes from a bulk run of its own. The plane waves fade out smoothly around 390 eV in r²SCAN, 390 eV in PBEsol, 570 eV in LAK and 390 eV in PBEsol+SOC. The conductance per area, G, is averaged over the electrons' energies at 300 K, with the atoms at rest, and is summed over 1,232 inequivalent k-points in r²SCAN, which the program refined. With G₁ and G₂ the perfect crystals' ballistic conductances, the specific resistance is 1/G − (1/G₁ + 1/G₂)/2, a formula that takes the arriving electrons' directions to be randomised. 1 fΩ m² is 10⁻¹⁵ Ω m². In r²SCAN, PBEsol, LAK and PBEsol+SOC we left out the program's second self-consistent run, at 300 K and on refined k-points.", "structure_found_by": "The clean boundary is flat, ordered and at 0 K. 1,173 trials on interatomic potentials, ranked by the learned potential PET-MAD, proposed its forms, at the crystal's own composition. r²SCAN relaxed the best in a periodic bicrystal, whose boundaries are about 12 Å apart, and this is the lowest that ended soundly, or the simplest that ties with it. It was then set between two perfect crystals at r²SCAN's lattice, which were held at the offset of that bicrystal's grains, and r²SCAN relaxed the 18 Å between them again, in a slab with about 7 Å or more of each.", "tests": "On 15 ordered grain boundaries in 11 conductors, 25 Å of each crystal in the slab changed the resistance by at most 0.5%. Relaxing a region about 10 Å thicker around each of those boundaries changed its resistance by at most 2%. As a second code, SIESTA with TBtrans repeated 200 of our smaller ordered boundaries in PBEsol, on the same structures and by the same formula. Of those, 95 had a guest, and 183 were drawn at random. It gave no result on 2 more. Our DFT code's whole resistance differed from SIESTA's by a median 1.3%, and by at most 20%.", "lab_check": "We found no usable measurement of the resistance of a boundary or fault in such a compound. On elemental metals' clean boundaries this method missed its lab check, as in earlier studies, since real polycrystals resisted up to several times as much.", "results": {"r²SCAN": {"specific_resistance_fOhm_m2": 5.84, "conductance_per_fOhm_m2": 0.1048, "perfect_crystal's_ballistic_conductance_per_fOhm_m2": 0.27, "percent_of_channels_reflected": 61.2, "program's_estimate_of_the_k_sum's_error_in_the_conductance_percent": 0.7}, "PBEsol": {"specific_resistance_fOhm_m2": 5.25, "conductance_per_fOhm_m2": 0.1168, "perfect_crystal's_ballistic_conductance_per_fOhm_m2": 0.302, "percent_of_channels_reflected": 61.3, "program's_estimate_of_the_k_sum's_error_in_the_conductance_percent": 0.6}, "LAK": {"specific_resistance_fOhm_m2": 6.17, "conductance_per_fOhm_m2": 0.09144, "perfect_crystal's_ballistic_conductance_per_fOhm_m2": 0.21, "percent_of_channels_reflected": 56.5, "program's_estimate_of_the_k_sum's_error_in_the_conductance_percent": 0.6}, "PBEsol+SOC": {"specific_resistance_fOhm_m2": 5.84, "conductance_per_fOhm_m2": 0.1054, "perfect_crystal's_ballistic_conductance_per_fOhm_m2": 0.275, "percent_of_channels_reflected": 61.6, "program's_estimate_of_the_k_sum's_error_in_the_conductance_percent": 0.7}}, "range_across_methods_as_percent_of_their_mean": 16.0, "resistivity_that_one_such_boundary_across_a_line_every_10_nm_would_add_uOhm_cm": {"r²SCAN": 58.4, "PBEsol": 52.5, "LAK": 61.7, "PBEsol+SOC": 58.4}, "copper_calculated_likewise": {"boundary": "Σ5 (210)[001] symmetric tilt boundary", "specific_resistance_fOhm_m2": {"r²SCAN": 0.142, "PBEsol": 0.14, "LAK": 0.146}, "this_boundary's_over_that": {"r²SCAN": 41, "PBEsol": 37, "LAK": 42}}, "the_boundary": {"about": "In r²SCAN, for the clean boundary in the periodic bicrystal. A bond joins unlike atoms within 2.75 Å. An atom is disturbed if its neighbours lie, as a root mean square, over a tenth of the shortest bond from their places in either grain.", "lattice_constants_A": [2.913, 2.913, 2.836], "energy_J_m2": 3.857, "excess_volume_A3_per_A2": 0.26, "repeat's_area_A2": 31.0, "the_boundary's_plane_is": "no mirror or glide plane", "disturbed_atoms_per_nm2": 38.7, "net_bonds_missing_per_nm2": 12.9, "shortest_distances_A": {"bicrystal": {"C–C": 1.54, "C–W": 2.11, "W–W": 2.61}, "bulk": {"C–C": 2.84, "C–W": 2.2, "W–W": 2.84}}}, "its_electrons": {"method": "r²SCAN", "percent_reflected_at_0.15_eV_below_the_Fermi_level_at_it_and_0.15_eV_above": [62, 62, 56], "least_and_most_Bader_charge_e": {"between_the_crystals": {"C": [-1.53, -1.06], "W": [1.1, 1.52]}, "in_the_lower_crystal": {"W": 1.49, "C": -1.49}}}, "structure": {"repeat_in_the_plane_A": [[4.0651, 0.0, 0.0], [1.0435, 7.6352, 0.0]], "lower_crystal": {"fills_the_heights_below_A": 3.378, "vectors_A": [[-4.0651, 0.0, 0.0], [-1.0435, -7.6352, 0.0], [1.0435, 2.6352, 0.6712]], "atoms_A": [["W", 1.667, -1.066, 4.441], ["C", 1.721, 0.038, 6.342]]}, "atoms_between_A": [["C", 3.701, 4.767, 3.659], ["W", 1.668, 3.936, 3.768], ["C", 4.746, 7.402, 4.333], ["W", 2.713, 6.57, 4.446], ["C", 0.676, 2.404, 4.995], ["W", 2.71, 1.568, 5.107], ["C", 1.723, 5.039, 5.673], ["W", 3.755, 4.207, 5.782], ["C", 1.725, 0.034, 6.356], ["W", 4.8, 6.841, 6.466], ["C", 2.757, 2.678, 6.999], ["W", 0.729, 1.836, 7.109], ["C", 3.811, 5.313, 7.696], ["W", 1.774, 4.484, 7.788], ["C", 3.818, 0.302, 8.384], ["W", 2.829, 7.125, 8.498], ["C", 0.771, 2.949, 8.979], ["W", 2.815, 2.103, 9.099], ["C", 1.82, 5.612, 9.706], ["W", 3.861, 4.737, 9.826], ["C", 1.887, 0.609, 10.325], ["W", 4.929, 7.404, 10.604], ["C", 2.865, 3.122, 11.002], ["W", 0.797, 2.373, 11.055], ["W", 1.856, 4.84, 11.676], ["C", 3.91, 5.83, 11.862], ["C", 0.56, 0.851, 12.611], ["W", 2.616, 1.689, 12.796], ["C", 4.628, 5.733, 13.224], ["W", 2.515, 6.717, 13.394], ["C", 3.479, 3.111, 14.091], ["W", 1.405, 3.941, 14.148], ["C", 2.493, 0.524, 14.655], ["W", 0.444, 1.352, 14.789], ["C", 2.432, 5.524, 15.29], ["W", 4.489, 6.331, 15.389], ["C", 1.401, 2.859, 16.036], ["W", 3.425, 3.7, 16.125], ["C", 0.369, 0.229, 16.665], ["W", 2.405, 1.055, 16.792], ["C", 4.435, 5.247, 17.33], ["W", 2.394, 6.071, 17.44], ["C", 3.383, 2.596, 18.018], ["W", 1.348, 3.433, 18.133], ["C", 3.386, 7.596, 18.685], ["W", 0.313, 0.795, 18.798], ["C", 2.343, 4.967, 19.354], ["W", 4.376, 5.797, 19.463], ["C", 1.299, 2.327, 20.031], ["W", 3.331, 3.162, 20.141], ["C", 1.299, 7.327, 20.699], ["W", 2.289, 0.525, 20.811]], "upper_crystal": {"fills_the_heights_above_A": 21.09, "vectors_A": [[4.0651, 0.0, 0.0], [1.0435, 7.6352, 0.0], [-1.0435, -2.6352, 0.6712]], "atoms_A": [["W", 3.442, 8.701, 16.783], ["C", 3.387, 7.597, 18.685]]}}, "run_times": ["r²SCAN relaxation between two leads, in our DFT code (92 atoms): 13 s on one H100.", "r²SCAN transmission in our DFT code (200 atoms): 212 s on one H100.", "PBEsol transmission in our DFT code (200 atoms): 197 s on one H100.", "LAK transmission in our DFT code (200 atoms): 291 s on one H100.", "PBEsol+SOC transmission in our DFT code (200 atoms): 1,285 s on one H100."]}